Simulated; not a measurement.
{"formula": "YCo2Ge2", "space_group": "P4/nmm", "property": "relaxed structure and formation energy", "method": {"name": "r²SCAN", "program": "dft", "known_error": "On magnetic metals in our tests, it missed measured formation enthalpies by 0.08 eV per atom and volumes by 2% on average. Its competing phases and elements may have used any of our builds. Put on one zero, their energies agreed within 0.13 meV per atom in nine of ten, but about one magnetic run in fifty ended in another state."}, "notes": ["A learned potential took the relaxation's first steps, and DFT finished it. No distortion of lower symmetry was looked for, except any that an order of spins or orbitals brings, so the crystal may be unstable against one.", "The hull is built from a list of measured and predicted phases of these elements, in the same method. Most of those were relaxed by a learned potential and then loosely by DFT, which in a few left the potential's cell as it was.", "In our tests the cohesive energies of 22 transition metals missed by 0.4 eV per atom on average, and a compound carries its elements' errors in proportion.", "The states at the Fermi level are averaged over about 0.1 eV.", "A label such as Co1 counts that element's sites, in the structure's order.", "The formation energy is relative to hcp Y (ferromagnetic in r²SCAN, unlike the real metal; the moments lower that metal by about 40 meV per Y atom), ferromagnetic fcc Co (lower in r²SCAN than its usual form) and diamond Ge.", "r²SCAN puts the magnetic metals Cr, Fe and Co too low in energy beside many of their compounds, so one that has been made can seem unstable, most of all where that element is among its competing phases. In our tests, the formation energies of CoSb, Co₂P, Zr₂Co, HfCo₂, FeGe, FeSi and Cr₃Si lay about 0.1 to 0.2 eV per atom above measured ones, but those of Pt's alloys with Cr or Fe (CrPt₃, FePt, FePt₃ and Fe₃Pt) lay about as far below.", "r²SCAN can give a metal moments that are too large, or that the real one lacks, and can choose the wrong order."], "caution": "Some of these results are doubtful; see the notes after them.", "structure": {"origin_choice": 2, "cell": {"a": 4.039, "c": 9.662}, "sites": [["Y", "2c", 0.25, 0.25, 0.254], ["Co", "2a", 0.75, 0.25, 0], ["Co", "2c", 0.25, 0.25, 0.6239], ["Ge", "2b", 0.75, 0.25, 0.5], ["Ge", "2c", 0.25, 0.25, 0.865]], "relaxed_in": "r²SCAN", "before_relaxation": {"source": "a calculated one from the Alexandria database", "space_group": "P4/nmm", "origin_choice": 2, "cell": {"a": 4.04, "c": 9.702}, "sites": [["Y", "2c", 0.25, 0.25, 0.2525], ["Co", "2a", 0.75, 0.25, 0], ["Co", "2c", 0.25, 0.25, 0.6287], ["Ge", "2b", 0.75, 0.25, 0.5], ["Ge", "2c", 0.25, 0.25, 0.8697]]}}, "values": {"formation_energy_eV_per_atom": -0.484, "energy_above_hull_meV_per_atom": 73, "cohesive_energy_eV_per_atom": 4.75, "band_gap_eV": 0.0, "states_at_fermi_level_per_eV_per_atom": 0.6, "unenhanced_sommerfeld_coefficient_mJ_per_K2_per_mol_of_atoms": 1.42, "density_g_per_cm3": 7.42, "volume_Å3_per_atom": 15.76, "magnetic_order": "antiferromagnetic", "kind_of_order_is_decided_in_this_method": true, "net_moment_μB_per_formula_unit": 0.0, "dimensions_of_bonding": 3, "is_polar": false, "nearest_neighbours_Å": {"Co–Ge": 2.33, "Y–Ge": 3.08}, "neighbours": {"Y": "8 Ge (4 at 3.08 and 4 at 3.12 Å) and 8 Co (4 at 3.09 and 4 at 3.18 Å)", "Co1": "4 Ge at 2.40 Å, 4 Co at 2.86 Å and 4 Y at 3.18 Å", "Co2": "5 Ge (1 at 2.33 and 4 at 2.35 Å) and 4 Y at 3.09 Å", "Ge1": "4 Co at 2.35 Å, 4 Ge at 2.86 Å and 4 Y at 3.12 Å [distorted cuboctahedron]", "Ge2": "5 Co (1 at 2.33 and 4 at 2.40 Å) and 4 Y at 3.08 Å"}, "lowest_mixture_of_other_formulas": [{"formula": "YCoGe2", "space_group": "Cmcm", "share_of_atoms": 0.8, "formation_energy_eV_per_atom": -0.612, "structure_is_from": "the Materials Project"}, {"formula": "Co", "share_of_atoms": 0.2}], "energy_above_that_mixture_meV_per_atom": 6}, "notes_on_the_results": {"notes": ["The crystal lies 73 meV per atom above another structure of this formula, one from the Materials Project in space group I4/mmm. That structure has a formation energy of −0.557 eV per atom and 15.8 Å³ per atom, and is listed with 5 atoms in its primitive cell. On its own mesh of k-points, that structure's gap is zero in r²SCAN. The Materials Project or the COD lists a sample in that space group.", "In its magnetic order, a distortion strains the crystal by up to 0.5%, which is averaged out in the structure that is given."]}, "run_times": {"relaxation_and_ground_state": ["The learned potential PET-OMat, first guess at the structure, which DFT may not use (10 atoms): 9 s on 4 vCPUs (AMD EPYC).", "r²SCAN single point, 12 runs: from 8 s (10 atoms, 200 k-points, light settings) to 38 s (20 atoms, 98 k-points, spin-polarised, light settings) on 4 vCPUs, summing to 3.3 min.", "r²SCAN single point, 6 runs (spin-polarised): from 14 s (20 atoms, 100 k-points, light settings) to 93 s (40 atoms, 54 k-points, light settings) on 16 vCPUs, summing to 3.2 min.", "r²SCAN relaxation, 5 runs (spin-polarised): from 16 s (10 atoms, 256 k-points, 6 steps) to 48 s (20 atoms, 147 k-points, 6 steps) on 16 vCPUs, summing to 2.5 min.", "r²SCAN single point with band energies (20 atoms, 288 k-points, bands at 144 k-points, spin-polarised): 66 s on 16 vCPUs (AMD EPYC).", "Together these used 2.1 vCPU-hours."]}}